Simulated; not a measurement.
{"formula": "CaMg(PO4)F", "space_group": "C2/c", "property": "dielectric response", "method": {"name": "r²SCAN perturbation theory, at 0 K", "program": "dft", "known_error": "In our tests against measurements, in r²SCAN, electronic permittivities of main-group and closed-shell compounds were typically 4% too high (65 crystals), and static ones under 20 were 4% off (85, mostly measured at room temperature)."}, "notes": ["The indices and the reflectance, at normal incidence, hold well below the gap and above the vibrations, and the polarisability is by Clausius and Mossotti's relation. A single permittivity is a mean over directions, and the single index and the reflectance follow from the mean electronic permittivity. The principal indices are listed lowest first, and the birefringence is their spread.", "Tensors have x along a and y in the plane of a and b, and a Born tensor is that of the atom at its site's listed position, with a row for each direction of the field. An element's sites are numbered in the structure's order.", "The listed frequencies are harmonic, at Γ and transverse, with each degenerate set given once. Stability away from Γ wasn't calculated.", "The remaining notes are on the crystal's structure and ground state.", "The gap in r²SCAN is typically 20 to 30% too narrow, by our tests."], "values": {"static_permittivity": 13.3, "electronic_permittivity": 2.62, "ionic_permittivity": 10.7, "refractive_index": 1.62, "principal_refractive_indices": [1.607, 1.612, 1.639], "birefringence": 0.032, "reflectance_below_the_gap": 0.056, "electronic_polarisability_Å3_per_formula_unit": 7.62, "static_permittivity_tensor": [[12.3, 0, -7.1], [0, 7.2, 0], [-7.1, 0, 20.5]], "electronic_permittivity_tensor": [[2.59, 0, -0.01], [0, 2.69, 0], [-0.01, 0, 2.59]], "born_charges_e": [{"site": "Ca", "mean": 2.43, "tensor": [[2.39, 0, 0.01], [0, 2.61, 0], [-0.11, 0, 2.27]]}, {"site": "Mg", "mean": 2.17, "tensor": [[2.15, 0.22, 0.05], [0.13, 2.3, -0.01], [0.26, -0.09, 2.05]]}, {"site": "P", "mean": 3.29, "tensor": [[3.21, 0, -0.15], [0, 3.41, 0], [-0.08, 0, 3.25]]}, {"site": "O1", "mean": -1.71, "tensor": [[-1.86, 0.48, 0.31], [0.48, -1.69, -0.31], [0.28, -0.3, -1.59]]}, {"site": "O2", "mean": -1.65, "tensor": [[-1.52, -0.28, -0.34], [-0.26, -1.81, -0.27], [-0.36, -0.3, -1.62]]}, {"site": "F", "mean": -1.16, "tensor": [[-0.99, 0, 0.15], [0, -1.33, 0], [0.09, 0, -1.16]]}], "infrared_active_frequencies_cm-1": [70, 159, 167, 198, 241, 261, 269, 286, 295, 308, 318, 320, 372, 447, 472, 550, 569, 584, 585, 655, 944, 997, 1022, 1028], "permittivity_that_each_adds": [6.41, 0.03, 0.53, 0.56, 0.29, 0.07, 0.0, 0.25, 0.73, 0.1, 0.25, 0.5, 0.23, 0.04, 0.01, 0.1, 0.04, 0.04, 0.03, 0.08, 0.01, 0.15, 0.12, 0.13], "other_optical_frequencies_cm-1": [37, 132, 144, 173, 213, 246, 269, 275, 280, 284, 383, 421, 455, 515, 582, 599, 601, 948, 999, 1017, 1067], "highest_polar_longitudinal_frequency_cm-1": 1117}, "measured": ["Measured: refractive index 1.594 (isokite, at 589 nm, monoclinic)."], "structure": {"cell": {"a": 6.517, "b": 8.733, "c": 6.918, "beta": 112.48}, "sites": [["Ca", "4e", 0, 0.337, 0.25], ["Mg", "4a", 0, 0, 0], ["P", "4e", 0, 0.679, 0.25], ["O", "8f", 0.1083, 0.2197, 0.6312], ["O", "8f", 0.1707, 0.4279, 0.9097], ["F", "4e", 0, 0.0838, 0.25]], "relaxed_in": "r²SCAN", "starting_structure": "a calculated one from the Materials Project"}, "ground_state": {"method": "r²SCAN", "program": "dft", "energy_above_hull_meV_per_atom": 0, "magnetic_order": "none"}, "notes_on_the_results": {"notes": ["Of the 10.7 that the ions add to the mean permittivity, 6.41 comes from the vibration at 70 cm⁻¹ (kinetic energy 73% Ca and 12% O). The polar vibrations' mean frequency, weighted by what each adds and taken over inverse squares, is 88 cm⁻¹.", "The lowest optical vibration's kinetic energy is 76% Ca and 19% O, and the highest one's 56% O and 43% P.", "The structure's symmetry forbids piezoelectricity."]}, "run_times": {"this_property": ["r²SCAN DFPT Γ-point phonons, permittivity and Born charges with their ground state (16 atoms, 48 k-points, further k-points of its own for the field's response): 22 s on 16 vCPUs (AMD EPYC)."]}}